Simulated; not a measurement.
{"film": "Rh", "face": "Rh(211)", "precursor": "Rh(C2H4)2(acac)", "co_reactants": ["O3", "H2"], "abbreviations": {"Hacac": "acetylacetone (enol), C5H8O2", "acac": "acetylacetonate, C5H7O2"}, "about": "A calculated cycle of thermal atomic layer deposition (ALD), in growth on one face of the film itself, so it says nothing of nucleation on another material. Its values are calculated, and use a measurement only where they say so. The precursor and the process may never have been tried, and volatility wasn't calculated. * marks an adsorbed species, (g) a gas and (s) a solid. Formulas show which atoms are joined, and no multiple bonds.", "caveat": "In rev-vdW-DF2's tests of this slab with Cl, CO and an adatom, a finer k-mesh than the energies' moved an energy of adsorption by up to 0.02 eV (1.3%), a wider cell (where the site was the same) by 0.006 eV (0.4%), and more held layers by 0.03 eV (1.7%), where the percentages are of those energies' mean size. The clean slab has no moment in rev-vdW-DF2, but r²SCAN+rVV10 has a magnetic state that is 2 meV an atom lower, which isn't used.", "series": ["Thermal ALD on Rh(211) with O3 and then H2, in which the metal's precursor changes", "Thermal ALD on Rh(211) from Rh(C2H4)2(acac), in which the co-reactant changes", "Thermal ALD from Rh(C2H4)2(acac) and O3 and then H2, in which the film or its face changes"], "conditions": "Rh(C2H4)2(acac) at 10 Pa for 2 s, then O3 at 100 Pa for 10 s, then H2 at 100 Pa for 10 s, each followed by 5 s in vacuum.", "method": {"slab": "The slab was cut from the crystal at rev-vdW-DF2's lattice (a = 3.811 Å), and is 8.4 Å thick, with its lowest 50% of atoms held. It has (111) terraces three atoms wide, between (100) steps.", "dft": "Plane-wave PAW DFT in our DFT code. Each adsorbed fragment and each step was calculated alone on a slab about 11 to 14 Å wide. Learned potentials proposed poses and paths, and rev-vdW-DF2 gave the structures and the adsorbates' harmonic vibrations. r²SCAN+rVV10, optB88-vdW and RPBE are single points on those. optB88-vdW is close kin to rev-vdW-DF2, so their agreement shows little. RPBE has no dispersion, and can leave a molecule unbound on those structures, which acts as a false barrier to its landing, so its kinetics means little for bulky precursors.", "network": "The steps were listed by rule: the loss of each ligand, the scissions of small fragments, chosen transfers of H and of ligands, and the ways to volatile products. A step outside that list may be faster. A metal complex or silane that any of our cycles doses is taken only in the pose in which it lands, even where a step makes it on the face. Some have a form that is lower by 0.2 to about 2 eV, so such a step can be far too slow. A larger ligand breaks down only by the one or two routes that a rough search with the learned potential PET-MAD found easiest, and takes H in one order. That choice matters: for one Ru precursor, adding other cycles' carbon fragments cut the growth 7 to 600 times, and the precursor's own deposition thousands of times.", "rates": "Harmonic transition-state theory, on the adsorbates' own modes less a saddle's lowest, with those under 50 cm⁻¹ raised to that, and ideal gases with their full entropy. There's no tunnelling, and equivalent paths count once. Diffusion and a molecule's landing in its adsorbed state are assumed to have no barrier. An atom joins or leaves a solid, with no barrier, as a bare adatom. On a flat face a lone one usually lies well above the solid, so the last ligand may leave more easily at a real step or island. A metal atom can also do so with one of the face's O, as at a kink, and in a further run with one halogen. Either can give etching, which may or may not be real. Where DFT's layers of a compound film's own elements, or of Al or Zn, gather into islands, atoms also pass straight between those and the solids, which can speed etching as well as growth, though a step's values are a lone adatom's. Other atoms first have to leave theirs.", "simulation": "Our own mean-field rate equations, with 15 sites a nm² and nothing fitted to measurements, ran from the clean face for up to 100 cycles. Residues can go on building up for thousands, so even a growth that isn't marked as still changing may later fall, or stop. By-products never return, one with a metal, Si or B but no C or H leaves no faster than its vapour pressure in that functional allows (where it isn't also a reactant, and the calculated solids and 100 Pa of O2 can make it up; RPBE's is often many powers of ten above the others', and can give false etching), and the face keeps its structure. In a cycle, residues stay on top and block the face, and a solid that their chemical potentials favour is only noted. The precursor was also run by itself, on the steps that all its cycles on this face share, and once more with its metal's carbides, nitrides, oxides and phosphides free to grow and one atomic layer of the film within reach. Any carbon of its own can also become graphite, with no barrier, in a third such run, and in no other. In those three its own O, and its N except on a nitride, are crowded as its other fragments are. No other solid has a surface of its own, so the model can miss the growth of an oxide that ends a real window. The cycles ended sooner only where they repeated exactly, or were very slow to integrate. Any others are marked as still changing if their deposit varied by over 5% plus 0.005 atoms a nm² in the last 30, unless they swing. A swing's mean can depend on the time steps. Bare foreign adatoms that are under 1e-20 a site name no solid, unless the face also holds islands of them, or bare carbon chains.", "crowding": "A fragment's binding weakens as in DFT's layers of it, or of one with the same two or more atoms other than H, and steeply beyond the densest, which a small cell can make too sharp for a large ligand. Any other, and NH3, is raised by the layer's spreading pressure times its van der Waals footprint, and if it's volatile by at most its binding. Any attraction in DFT's layers is left out, unless single atoms gather into islands. A gas with a calculated vapour pressure counts as volatile above 1e-4 Pa, a sharp switch that can itself start or stop the growth. Only this cycle's own layers lend their curves, so another cycle on this face may crowd the same fragment differently. A molecule that may lie on top of the layer takes almost no room, so one that evaporates slowly can pile up past a layer. A metal complex's saddle is raised as its reactants are, and any other by the mean of its two sides. There are no hydrogen bonds between unlike species, so NH3 and H2O are hindered too much. In 5678 of our rev-vdW-DF2 calculations of a fragment or a saddle in a layer of another, made after this rule was chosen, the mean rise was 0.52 eV, and 0.80 eV by this rule, whose mean error was 0.50 eV (77% of the rises' mean size). 40% of those layers were of O, CO, Cl or F, and 75% on pure metals. A full layer can jam, since a step's products need their whole size in it, which can give a false lack of growth. Growth can be very sensitive to those sizes: making one residue 7% smaller cut one cycle's a hundredfold, and giving fragments that differ only in H their own sizes, in place of one, moved some onsets by over 200 K, in several functionals alike. The model also assumes that H crowds only H, that bare metal atoms crowd only each other, that a co-reactant's own O, N, halogen, Si, B, Al or Zn species crowd only each other (but for O beside a halide or oxide precursor), and that all the rest crowd each other. In DFT's layers those groups do crowd each other. The assumption stands in for a real layer's defects and for reactions on top of it, so the groups' amounts can add up to more than a real face holds. One further run has a single group. Where a layer was calculated in two cells, and its lone fragment binds more strongly in the wider one than in the narrower, that gain is left out, as is any smaller repulsion."}, "checks_against_measurements": ["This model missed our pass mark against published processes (70% of each outcome right, and temperatures within 50 K, better than guessing their median and 75% in order). So did an earlier version, whose cases guided its changes. It ran at its own doses, on flat faces, and is fitted to no case, but wasn't built blind to any. Growth counted, self-limited or not, at any temperature that the paper tried, unless one foreign solid stayed favoured. The figures are rev-vdW-DF2's. Its new cases are too few for a pass. Of 6 processes that grew the metal, it grew it in 3, but all of those are just old cases with one more dose. In 6 that grew an oxide or a nitride, it grew no metal, but nothing else either. For 7 precursors, its temperatures of decomposition were a mean 219 K from the published ones (42% of the absolute temperature; +162 K with its sign), or 120 K (23%; +40 K) if their carbon can become graphite, against 85 K for guessing their median. Many of the published ones are only upper bounds, and one is disputed. On the old cases, which are no test of the changes, it grew the metal in 19 of the 24 that did (RPBE in 4, and rev-vdW-DF2 in 2 if every adsorbate crowds every other), and wrongly in 3 of the 11 that didn't. It was off by 78 K (16%; +58 K) in 18 lowest reported temperatures of growth, against 47 K for guessing, and by 267 K (50%; +255 K) in 8 of decomposition, or 126 K (24%; +37 K) with graphite, against 86 K. Temperatures outside 50 to 650 °C count as those ends, and without graphite 9 of the 15 precursors didn't decompose below 650 °C. Most of the processes that grew the metal burn the ligands of Ru, Rh or Ir, and none confirms the model's growth from a chloride, or of a silicide or an aluminide.", "Against the tabulated enthalpies of 26 whole reactions of 12 precursors (halides, carbonyls and RuO₄), for each molecule of precursor, the mean absolute error was 1.57 eV (47% of the mean size) in rev-vdW-DF2, 1.59 (47%) in r²SCAN+rVV10, 1.94 (57%) in optB88-vdW and 1.76 (52%) in RPBE. Every one was too far uphill in every method, so the methods' spread doesn't show this error. VASP repeated three of them in all but RPBE, and was a further 0.05 to 0.36 eV uphill (2% to 13% of the error). In rev-vdW-DF2, 93 differences between them of over 0.3 eV (5.1 on average) were 15% off, and 95% had the right sign. So rev-vdW-DF2 missed our pass mark (0.5 eV and 15%). For 3 that burn two precursors' ligands, the mean absolute error was 5.53 eV (8.9% of the mean size) in rev-vdW-DF2, 4.46 (7.1%) in r²SCAN+rVV10, 5.67 (9.1%) in optB88-vdW and 4.88 (7.8%) in RPBE. So rev-vdW-DF2 missed our pass mark (the same).", "Against 15 barriers of small molecules on Ru, Rh, Ir and NiAl, derived from measurements (three are those of functionals that match molecular beams, one of them RPBE), the mean absolute error was 0.41 eV (46% of the mean size) in rev-vdW-DF2, 0.50 (55%) in r²SCAN+rVV10, 0.35 (39%) in optB88-vdW and 0.16 (18%) in RPBE. On average rev-vdW-DF2 put the 7 from the gas 0.56 eV (77%) too low, the 5 splittings on the surface 0.29 eV (31%) too low and the 3 recombinations 0.28 eV (22%) too high. In rev-vdW-DF2, 29 differences between them of over 0.2 eV (0.87 on average) were 58% off, and 86% had the right sign. So rev-vdW-DF2 missed our pass mark (0.2 eV and 25%, with differences under 50% off and 85% right in sign). RPBE met it. Trends between faces are barely tested. No measured case had a halogen, a precursor or a large ligand, or was on Mo or a silicide.", "Against 9 binding energies of H, O and small molecules on Ru, Rh and Ir, derived from measurements, the mean absolute error was 0.33 eV (29% of the mean size) in rev-vdW-DF2, 0.49 (43%) in r²SCAN+rVV10, 0.33 (29%) in optB88-vdW and 0.29 (25%) in RPBE. In rev-vdW-DF2, all of them were too strong. RPBE's error is mostly that of NH₃ and two alkanes, which it binds too weakly or not at all. In rev-vdW-DF2, 7 differences between them of over 0.2 eV (0.61 on average) were 25% off, and 100% had the right sign. So rev-vdW-DF2 missed our pass mark (0.2 eV and 25%, with differences under 50% off and 85% right in sign). Trends between faces are barely tested. No measured case had a halogen, a precursor or a large ligand, or was on Mo or a compound."], "this_network": {"fragments": 72, "steps": {"with a saddle": 131, "with no saddle on their lowest proposed path": 2, "with an estimated top": 2}, "layers": 12}, "how_steps_are_given": "Each functional's list is the reaction energy and the barrier (electronic, in eV), and log10 of the rate constant per second at 200, 300 and 400 °C. All are for the bare face, and count from reactants that lie apart, so crowding changes them. A rate is the constant times each reactant's coverage, and a landing's is for one site at its dose's pressure. The bonds and the prefactor are rev-vdW-DF2's, and the prefactor goes with the electronic barrier at 300 °C. The lists of fastest steps rank only scissions, chosen transfers and desorption, and not additions or most other reverse steps, which may be faster.", "cycle": {"simulation": "rev-vdW-DF2's at 250 °C", "outcome": "self-limited growth", "its last cycle's balance for each Rh atom, to two figures, without traces but with side reactions, which an endless supply of gas can make huge": "Rh(C2H4)2(acac)(g) + 24000 O3(g) + 4.2 H2(g) → Rh(s) + 0.97 C2H4(g) + 5.1 CO2(g) + 2 CO(g) + 37000 O2(g) + 9.8 H2O(g)", "route": "One closed route along that cycle's net flows, for one unit of Rh. Others run beside it, so its net reaction needn't be the balance. On balance this route takes up no H2.", "net": {"reaction": "Rh(C2H4)2(acac)(g) + 19/2 O3(g) → Rh(s) + 2 C2H4(g) + 3 CO2(g) + 2 CO(g) + 19/2 O2(g) + 7/2 H2O(g)", "electronic energy, and free energy at 200, 300 and 400 °C with each gas at 1 bar, in eV": {"rev-vdW-DF2": [-29.44, -36.32, -37.73, -39.11], "r²SCAN+rVV10": [-33.54, -40.43, -41.84, -43.21], "optB88-vdW": [-29.94, -36.83, -38.24, -39.62], "RPBE": [-31.42, -38.3, -39.71, -41.09]}, "agreement": "The functionals agree on the sign at 300 °C, where they differ by up to 4.11 eV, or 10% of its mean size.", "by_other_methods": {"about": "Enthalpy at 298 K, partly from measurement. The gases and the solid's free atoms are in each method, in Gaussians, with rev-vdW-DF2's vibrations. The atoms condense by their elements' measured enthalpies of sublimation (CRC Handbook, 2000), and a compound forms from its elements in rev-vdW-DF2. It has no spin–orbit coupling, whose lowering of a heavy atom would put deposition further downhill. No rate or simulation uses it. Against the tabulated enthalpies of 12 reductions of gaseous halides and oxides by H₂, the mean absolute error was 0.46 eV (20% of the mean size) in ωB97M-V, 0.55 (23%) in ωB97M(2) and 0.35 (15%) in CCSD(T). So ωB97M-V missed our pass mark (0.5 eV and 15%). On the 26 reactions by which the slabs' methods were checked, the mean absolute error was 0.72 eV (21% of the mean size) in ωB97M-V, 0.85 (25%) in ωB97M(2) and 0.32 (9.4%) in CCSD(T). On the 3 that burn ligands, the mean absolute error was 1.68 eV (2.7% of the mean size) in ωB97M-V, 1.68 (2.7%) in ωB97M(2) and 0.32 (2.1%) in CCSD(T) (on the 1 that gave a value). No scored case had Rh or Ir.", "enthalpy_at_25_°C_eV": {"CCSD(T)": -34.42, "ωB97M-V": -37.36, "ωB97M(2)": -36.58}}}, "doses": [{"dose": "Rh(C2H4)2(acac)", "sum": "Rh(C2H4)2(acac)(g) → Rh(s) + 2 C2H4(g) + 2 CO(g) + 7/2 H2(g) + 3 C*", "steps": [{"step": "Rh(C2H4)2(acac)(g) → Rh(C2H4)2(acac)*", "rev-vdW-DF2": [-2.76, 0.0, 3.7, 3.7, 3.6], "r²SCAN+rVV10": [-3.37, 0.0, 3.7, 3.7, 3.6], "optB88-vdW": [-2.76, 0.0, 3.7, 3.7, 3.6], "RPBE": [-0.04, 0.0, -2.3, -2.4, -2.4]}, {"step": "Rh(C2H4)2(acac)* → Rh(C2H4)(acac)* + C2H4*", "note": "Its top is the highest of several saddles.", "rev-vdW-DF2": [-1.49, 10.5, 11.1, 11.5], "r²SCAN+rVV10": [-1.57, 0.37, 10.2, 10.8, 11.3], "optB88-vdW": [-1.4, 0.3, 10.8, 11.4, 11.7], "RPBE": [-1.4, 0.38, 10.0, 10.7, 11.1], "bonds_at_the_saddle": "Rh–C 3.06 Å", "log10_prefactor": 14.0}, {"step": "Rh(C2H4)(acac)* → Rh(C2H4)* + acac*", "rev-vdW-DF2": [-0.33, 0.31, 10.0, 10.5, 10.9], "r²SCAN+rVV10": [-0.29, 0.33, 9.8, 10.4, 10.8], "optB88-vdW": [0.32, 9.9, 10.5, 10.9], "RPBE": [-0.77, 0.16, 11.5, 11.8, 12.1], "bonds_at_the_saddle": "Rh–O 2.97 Å", "log10_prefactor": 13.3}, {"step": "acac* → CH3C(O)CHC(CH2)O* + H*", "rev-vdW-DF2": [-0.22, 0.56, 7.7, 8.5, 9.0], "r²SCAN+rVV10": [-0.31, 0.52, 8.1, 8.8, 9.3], "optB88-vdW": [-0.15, 0.68, 6.4, 7.4, 8.2], "RPBE": [0.04, 0.82, 4.9, 6.2, 7.1], "bonds_at_the_saddle": "C–H 1.45 Å", "log10_prefactor": 13.4}, {"step": "CH3C(O)CHC(CH2)O* → CH2C(O)CHC(CH2)O* + H*", "rev-vdW-DF2": [-0.23, 0.53, 8.3, 9.0, 9.6], "r²SCAN+rVV10": [-0.37, 0.48, 8.8, 9.4, 9.9], "optB88-vdW": [-0.19, 0.59, 7.7, 8.5, 9.2], "RPBE": [0.18, 0.84, 5.0, 6.4, 7.3], "bonds_at_the_saddle": "C–H 1.42 Å", "log10_prefactor": 13.7}, {"step": "CH2C(O)CHC(CH2)O* → CH2C(O)CHC(CH)O* + H*", "rev-vdW-DF2": [-0.08, 0.58, 8.1, 9.0, 9.6], "r²SCAN+rVV10": [-0.18, 0.55, 8.4, 9.3, 9.8], "optB88-vdW": [0.03, 0.69, 6.9, 8.0, 8.8], "RPBE": [0.11, 0.78, 6.0, 7.3, 8.1], "bonds_at_the_saddle": "C–H 1.61 Å", "log10_prefactor": 14.1}, {"step": "CH2C(O)CHC(CH)O* → CH2C(O)CHC(C)O* + H*", "rev-vdW-DF2": [-0.25, 0.59, 8.3, 9.2, 9.8], "r²SCAN+rVV10": [-0.29, 0.62, 8.0, 9.0, 9.6], "optB88-vdW": [-0.18, 0.69, 7.2, 8.3, 9.1], "RPBE": [-0.32, 0.57, 8.6, 9.4, 10.0], "bonds_at_the_saddle": "C–H 1.46 Å", "log10_prefactor": 14.4}, {"step": "CH2C(O)CHC(C)O* → CHC(O)CHC(C)O* + H*", "rev-vdW-DF2": [0.17, 0.86, 5.3, 6.6, 7.6], "r²SCAN+rVV10": [0.09, 0.85, 5.4, 6.7, 7.7], "optB88-vdW": [0.29, 0.99, 4.0, 5.6, 6.7], "RPBE": [0.39, 1.09, 2.9, 4.7, 6.0], "bonds_at_the_saddle": "C–H 1.61 Å", "log10_prefactor": 14.2}, {"step": "CHC(O)CHC(C)O* → CC(O)CHC(C)O* + H*", "rev-vdW-DF2": [-0.59, 0.54, 9.0, 9.8, 10.4], "r²SCAN+rVV10": [-0.66, 0.52, 9.1, 9.9, 10.4], "optB88-vdW": [-0.49, 0.62, 8.1, 9.0, 9.7], "RPBE": [-0.63, 0.51, 9.3, 10.0, 10.6], "bonds_at_the_saddle": "C–H 1.53 Å", "log10_prefactor": 14.5}, {"step": "CC(O)CHC(C)O* → CHC(C)O* + CCO*", "rev-vdW-DF2": [0.15, 1.38, 0.2, 2.7, 4.5], "r²SCAN+rVV10": [0.2, 1.6, -2.2, 0.8, 2.8], "optB88-vdW": [0.11, 1.29, 1.1, 3.5, 5.1], "RPBE": [-0.28, 1.0, 4.3, 6.1, 7.3], "bonds_at_the_saddle": "C–C 1.95 Å", "log10_prefactor": 14.8}, {"step": "CHC(C)O* → CCO* + CH*", "rev-vdW-DF2": [-0.44, 0.91, 4.3, 5.9, 7.1], "r²SCAN+rVV10": [-0.55, 0.96, 3.8, 5.5, 6.7], "optB88-vdW": [-0.31, 1.03, 3.0, 4.9, 6.2], "RPBE": [-0.28, 1.11, 2.2, 4.2, 5.6], "bonds_at_the_saddle": "C–C 1.88 Å", "log10_prefactor": 13.9}, {"step": "Rh(C2H4)* → Rh* + C2H4*", "rev-vdW-DF2": [-0.04, 0.5, 7.5, 8.4, 9.0], "r²SCAN+rVV10": [-0.1, 0.49, 7.6, 8.5, 9.0], "optB88-vdW": [-0.01, 0.52, 7.3, 8.2, 8.8], "RPBE": [0.11, 0.75, 4.9, 6.2, 7.1], "bonds_at_the_saddle": "Rh–C 3.67 Å", "log10_prefactor": 12.8}, {"step": "C2H4* → C2H4(g)", "times": "2", "rev-vdW-DF2": [1.63, 1.63, -0.6, 2.3, 4.4], "r²SCAN+rVV10": [1.88, 1.88, -3.2, 0.2, 2.5], "optB88-vdW": [1.56, 1.56, 0.1, 2.9, 4.8], "RPBE": [0.93, 0.93, 6.9, 8.5, 9.6], "log10_prefactor": 16.6}, {"step": "CCO* → CO* + C*", "times": "2", "rev-vdW-DF2": [-0.96, 0.45, 8.7, 9.5, 10.1], "r²SCAN+rVV10": [-1.08, 0.47, 8.5, 9.4, 10.0], "optB88-vdW": [-0.93, 0.45, 8.7, 9.5, 10.1], "RPBE": [-1.0, 0.44, 8.8, 9.6, 10.2], "bonds_at_the_saddle": "C–C 1.90 Å", "log10_prefactor": 13.5}, {"step": "CO* → CO(g)", "times": "2", "rev-vdW-DF2": [2.17, 2.17, -6.7, -2.8, -0.1], "r²SCAN+rVV10": [2.37, 2.37, -8.8, -4.5, -1.6], "optB88-vdW": [2.11, 2.11, -6.1, -2.3, 0.3], "RPBE": [1.76, 1.76, -2.3, 0.9, 3.0], "log10_prefactor": 16.3}, {"step": "CH* → C* + H*", "rev-vdW-DF2": [-0.16, 0.72, 6.8, 7.9, 8.7], "r²SCAN+rVV10": [-0.24, 0.72, 6.8, 7.9, 8.7], "optB88-vdW": [-0.09, 0.81, 5.8, 7.1, 8.0], "RPBE": [-0.11, 0.77, 6.2, 7.5, 8.3], "bonds_at_the_saddle": "C–H 1.37 Å", "log10_prefactor": 14.2}, {"step": "2 H* → H2*, with no saddle by assumption", "times": "7/2", "note": "Many starts of H2* fell apart as they relaxed on the learned potential PET-MAD, so the simulation lets it split and rejoin with no saddle, beside any path that has one. DFT didn't test that.", "reaction_energy_eV": {"rev-vdW-DF2": 0.54, "r²SCAN+rVV10": 0.6, "optB88-vdW": 0.52, "RPBE": 0.48}}, {"step": "H2* → H2(g)", "times": "7/2", "rev-vdW-DF2": [0.59, 0.59, 8.3, 9.3, 10.0], "r²SCAN+rVV10": [0.75, 0.75, 6.5, 7.8, 8.7], "optB88-vdW": [0.52, 0.52, 9.0, 9.8, 10.4], "RPBE": [0.38, 0.38, 10.5, 11.1, 11.5], "log10_prefactor": 14.4}, {"step": "Rh* → Rh(s)", "reaction_energy_eV": {"rev-vdW-DF2": -0.4, "r²SCAN+rVV10": -0.39, "optB88-vdW": -0.38}}]}, {"dose": "O3", "sum": "19/2 O3(g) + 3 C* → 3 CO2(g) + 19/2 O2(g) + 7/2 O*", "steps": [{"step": "O3(g) → O3*", "times": "19/2", "rev-vdW-DF2": [-3.05, 0.0, 5.1, 5.0, 5.0], "r²SCAN+rVV10": [-3.37, 0.0, 5.1, 5.0, 5.0], "optB88-vdW": [-3.12, 0.0, 5.1, 5.0, 5.0], "RPBE": [-2.37, 0.0, 5.1, 5.0, 5.0]}, {"step": "O3* → O2* + O*, with no saddle by assumption", "times": "19/2", "note": "Many starts of O3* fell apart as they relaxed on the learned potential PET-MAD, so the simulation lets it split and rejoin with no saddle, beside any path that has one. DFT didn't test that.", "reaction_energy_eV": {"rev-vdW-DF2": -2.81, "r²SCAN+rVV10": -2.96, "optB88-vdW": -2.83, "RPBE": -2.73}}, {"step": "O2* → O2(g)", "times": "19/2", "rev-vdW-DF2": [2.22, 2.22, -6.6, -2.6, 0.2], "r²SCAN+rVV10": [2.15, 2.15, -5.9, -2.0, 0.7], "optB88-vdW": [2.24, 2.24, -6.9, -2.8, 0.0], "RPBE": [1.64, 1.64, -0.4, 2.5, 4.5], "log10_prefactor": 16.9}, {"step": "C* + O* → CO*", "times": "3", "rev-vdW-DF2": [-0.45, 1.25, -0.7, 1.6, 3.3], "r²SCAN+rVV10": [1.33, -1.5, 1.0, 2.7], "optB88-vdW": [-0.59, 1.19, 0.0, 2.2, 3.7], "RPBE": [-0.75, 1.32, -1.4, 1.0, 2.8], "bonds_at_the_saddle": "C–O 2.04 Å", "log10_prefactor": 12.7}, {"step": "CO* + O* → CO2*", "times": "3", "rev-vdW-DF2": [0.62, 1.23, -1.0, 1.3, 2.9], "r²SCAN+rVV10": [0.47, 1.14, -0.1, 2.0, 3.5], "optB88-vdW": [0.7, 1.29, -1.7, 0.7, 2.4], "RPBE": [1.05, 1.63, -5.2, -2.2, -0.1], "bonds_at_the_saddle": "C–O 1.89 Å", "log10_prefactor": 12.1}, {"step": "CO2* → CO2(g)", "times": "3", "rev-vdW-DF2": [0.69, 0.69, 9.2, 10.5, 11.4], "r²SCAN+rVV10": [1.05, 1.05, 5.5, 7.4, 8.7], "optB88-vdW": [0.61, 0.61, 10.0, 11.2, 11.9], "RPBE": [-0.37, 0.0, 13.0, 13.1, 13.1], "log10_prefactor": 16.6}]}, {"dose": "H2", "sum": "7/2 H2(g) + 7/2 O* → 7/2 H2O(g)", "steps": [{"step": "H2(g) → H2*", "times": "7/2", "rev-vdW-DF2": [-0.59, 0.0, 5.8, 5.7, 5.7], "r²SCAN+rVV10": [-0.75, 0.0, 5.8, 5.7, 5.7], "optB88-vdW": [-0.52, 0.0, 5.8, 5.7, 5.7], "RPBE": [-0.38, 0.0, 5.8, 5.7, 5.7]}, {"step": "H2* → 2 H*, with no saddle by assumption", "times": "7/2", "note": "Many starts of H2* fell apart as they relaxed on the learned potential PET-MAD, so the simulation lets it split and rejoin with no saddle, beside any path that has one. DFT didn't test that.", "reaction_energy_eV": {"rev-vdW-DF2": -0.54, "r²SCAN+rVV10": -0.6, "optB88-vdW": -0.52, "RPBE": -0.48}}, {"step": "H* + O* → OH*", "times": "7", "rev-vdW-DF2": [-0.11, 0.82, 5.0, 6.4, 7.4], "r²SCAN+rVV10": [-0.13, 0.86, 4.5, 6.1, 7.1], "optB88-vdW": [-0.13, 0.88, 4.3, 5.9, 7.0], "RPBE": [-0.14, 0.95, 3.6, 5.3, 6.5], "bonds_at_the_saddle": "O–H 1.46 Å", "log10_prefactor": 13.6}, {"step": "2 OH* → H2O* + O*", "times": "7/2", "rev-vdW-DF2": [0.6, 0.68, 6.3, 7.4, 8.1], "r²SCAN+rVV10": [0.72, 0.75, 5.6, 6.7, 7.6], "optB88-vdW": [0.62, 0.68, 6.3, 7.3, 8.1], "RPBE": [0.54, 0.8, 5.0, 6.3, 7.2], "bonds_at_the_saddle": "O–H 1.30 Å, H–O 1.16 Å", "log10_prefactor": 13.3}, {"step": "H2O* → H2O(g)", "times": "7/2", "rev-vdW-DF2": [0.65, 0.65, 8.3, 9.4, 10.0], "r²SCAN+rVV10": [0.8, 0.8, 6.8, 8.1, 8.9], "optB88-vdW": [0.65, 0.65, 8.3, 9.3, 10.0], "RPBE": [0.23, 0.23, 12.8, 13.0, 13.1], "log10_prefactor": 15.1}]}]}, "competing_reactions": {"fastest_steps_of_each_reactant_and_ligand": {"Rh(C2H4)2(acac)*": [{"step": "Rh(C2H4)2(acac)* → Rh(C2H4)(acac)* + C2H4*", "values": "as above"}, {"step": "Rh(C2H4)2(acac)* → Rh(C2H4)2* + acac*", "rev-vdW-DF2": [-1.41, 0.44, 9.8, 10.7, 11.2], "r²SCAN+rVV10": [-1.46, 0.53, 8.9, 9.9, 10.6], "optB88-vdW": [-1.34, 0.37, 10.5, 11.3, 11.8], "RPBE": [-1.57, 0.17, 12.6, 13.0, 13.1], "bonds_at_the_saddle": "Rh–O 2.71 Å", "log10_prefactor": 14.5}, {"step": "Rh(C2H4)2(acac)* → Rh(CH3C(O)CHC(CH2)O)(C2H4)2* + H*", "rev-vdW-DF2": [-1.35, 9.8, 10.3, 10.6], "r²SCAN+rVV10": [-1.52, 0.31, 10.2, 10.6, 10.8], "optB88-vdW": [-1.19, 0.42, 9.0, 9.6, 10.0], "RPBE": [-0.92, 0.48, 8.4, 9.1, 9.6], "bonds_at_the_saddle": "C–H 1.45 Å", "log10_prefactor": 13.3}, {"step": "Rh(C2H4)2(acac)* → Rh(C2H4)2(acac)(g)", "rev-vdW-DF2": [2.76, 2.76, -10.0, -4.9, -1.3], "r²SCAN+rVV10": [3.37, 3.37, -16.5, -10.2, -5.9], "optB88-vdW": [2.76, 2.76, -10.0, -4.9, -1.3], "RPBE": [0.04, 0.04, 13.0, 13.1, 13.1], "log10_prefactor": 19.4}], "O3*": [{"step": "O3* → O2* + O*", "note": "Its lowest proposed path had no saddle. Any further barrier is the height of a pose on that path over the lowest one.", "rev-vdW-DF2": [-2.81, 0.03, 11.3, 11.3, 11.4], "r²SCAN+rVV10": [-2.96, 0.0, 13.0, 13.1, 12.9], "optB88-vdW": [-2.83, 0.03, 11.2, 11.3, 11.3], "RPBE": [-2.73, 0.51, 6.2, 7.2, 7.8], "log10_prefactor": 11.6}, {"step": "O3* → O3(g)", "rev-vdW-DF2": [3.05, 3.05, -16.2, -10.7, -6.8], "r²SCAN+rVV10": [3.37, 3.37, -19.6, -13.5, -9.2], "optB88-vdW": [3.12, 3.12, -17.0, -11.4, -7.4], "RPBE": [2.37, 2.37, -9.0, -4.7, -1.8], "log10_prefactor": 16.1}], "H2*": [{"step": "H2* → 2 H*", "rev-vdW-DF2": [-0.54, 0.01, 13.0, 13.1, 13.1], "r²SCAN+rVV10": [-0.6, 0.0, 13.0, 13.1, 13.1], "optB88-vdW": [-0.52, 0.03, 13.0, 13.1, 13.1], "RPBE": [-0.48, 0.02, 13.0, 13.1, 13.1], "bonds_at_the_saddle": "H–H 1.06 Å", "log10_prefactor": 13.2}, {"step": "H2* → H2(g)", "values": "as above"}], "C2H4*": [{"step": "C2H4* → CH2CH* + H*", "rev-vdW-DF2": [0.0, 0.44, 9.3, 9.9, 10.3], "r²SCAN+rVV10": [-0.04, 0.44, 9.2, 9.8, 10.3], "optB88-vdW": [0.01, 0.47, 8.9, 9.6, 10.1], "RPBE": [0.04, 0.48, 8.8, 9.5, 10.0], "bonds_at_the_saddle": "C–H 1.66 Å", "log10_prefactor": 13.7}, {"step": "C2H4* → 2 CH2*", "rev-vdW-DF2": [0.31, 1.12, 1.7, 3.7, 5.1], "r²SCAN+rVV10": [0.3, 1.17, 1.1, 3.2, 4.7], "optB88-vdW": [0.29, 1.12, 1.6, 3.6, 5.1], "RPBE": [0.28, 1.11, 1.8, 3.8, 5.2], "bonds_at_the_saddle": "C–C 1.97 Å", "log10_prefactor": 13.5}, {"step": "C2H4* + O* → CH2CH* + OH*", "rev-vdW-DF2": [-0.12, 1.2, 1.2, 3.1, 4.5], "r²SCAN+rVV10": [-0.17, 1.21, 1.1, 3.0, 4.4], "optB88-vdW": [-0.12, 1.29, 0.2, 2.3, 3.8], "RPBE": [-0.1, 1.58, -2.9, -0.2, 1.6], "bonds_at_the_saddle": "C–H 1.35 Å, H–O 1.26 Å", "log10_prefactor": 13.6}, {"step": "C2H4* → C2H4(g)", "values": "as above"}], "acac*": [{"step": "acac* → CH3C(O)CHC(CH2)O* + H*", "values": "as above"}, {"step": "acac* + O* → CH3C(O)CHC(CH2)O* + OH*", "rev-vdW-DF2": [-0.33, 0.9, 3.1, 4.5, 5.5], "r²SCAN+rVV10": [-0.44, 0.91, 3.0, 4.4, 5.5], "optB88-vdW": [-0.28, 0.94, 2.7, 4.2, 5.2], "RPBE": [-0.1, 1.2, -0.2, 1.8, 3.3], "bonds_at_the_saddle": "C–H 1.47 Å, H–O 1.16 Å", "log10_prefactor": 12.4}]}, "the_precursor_alone": {"about": "One dose and purge of the precursor on the clean face at 400 °C, in rev-vdW-DF2's simulation.", "gases_given_off_less_taken_up_per_nm2": {"H2(g)": 12, "CO(g)": 4.5, "C2H4(g)": 2.4, "Rh(C2H4)2(acac)(g)": -2.2}, "left_on_each_nm2": {"C*": 3.6, "C2*": 3.6}, "one_of_its_routes": "Rh(C2H4)2(acac)(g) → Rh(s) + 2 C2H4(g) + 2 CO(g) + 7/2 H2(g) + 3 C*", "steps": [{"step": "Rh(C2H4)2(acac)(g) → Rh(C2H4)2(acac)*", "values": "as above"}, {"step": "Rh(C2H4)2(acac)* → Rh(C2H4)(acac)* + C2H4*", "values": "as above"}, {"step": "Rh(C2H4)(acac)* → Rh(C2H4)* + acac*", "values": "as above"}, {"step": "acac* → CH3C(O)CHC(CH2)O* + H*", "values": "as above"}, {"step": "CH3C(O)CHC(CH2)O* → CH2C(O)CHC(CH2)O* + H*", "values": "as above"}, {"step": "CH2C(O)CHC(CH2)O* → CH2C(O)CHC(CH)O* + H*", "values": "as above"}, {"step": "CH2C(O)CHC(CH)O* → CH2C(O)CHC(C)O* + H*", "values": "as above"}, {"step": "CH2C(O)CHC(C)O* → CHC(O)CHC(C)O* + H*", "values": "as above"}, {"step": "CHC(O)CHC(C)O* → CC(O)CHC(C)O* + H*", "values": "as above"}, {"step": "CC(O)CHC(C)O* → CHC(C)O* + CCO*", "values": "as above"}, {"step": "CHC(C)O* → CCO* + CH*", "values": "as above"}, {"step": "Rh(C2H4)* → Rh* + C2H4*", "values": "as above"}, {"step": "C2H4* → C2H4(g)", "times": "2", "values": "as above"}, {"step": "CCO* → CO* + C*", "times": "2", "values": "as above"}, {"step": "CO* → CO(g)", "times": "2", "values": "as above"}, {"step": "CH* → C* + H*", "values": "as above"}, {"step": "2 H* → H2*, with no saddle by assumption", "times": "7/2", "values": "as above"}, {"step": "H2* → H2(g)", "times": "7/2", "values": "as above"}, {"step": "Rh* → Rh(s)", "values": "as above"}]}, "by_thermodynamics": {"about": "Each reactant's most favourable overall reaction by itself or with the film, whatever its rate, among the calculated solids and this network's gases, by rev-vdW-DF2's free energy at 300 °C.", "Rh(C2H4)2(acac)": {"reaction": "Rh(C2H4)2(acac)(g) → Rh(s) + 17/4 C(s) + CO2(g) + 15/4 CH4(g)", "electronic energy, and free energy at 200, 300 and 400 °C with each gas at 1 bar, in eV": {"rev-vdW-DF2": [-3.92, -6.36, -6.82, -7.26], "r²SCAN+rVV10": [-3.89, -6.33, -6.79, -7.23], "optB88-vdW": [-3.87, -6.32, -6.78, -7.22], "RPBE": [-3.81, -6.25, -6.71, -7.15]}, "agreement": "The functionals agree on the sign at 300 °C, where they differ by up to 0.11 eV, or 2% of its mean size."}, "O3": {"reaction": "3/2 Rh(s) + O3(g) → 3/2 RhO2(s)", "electronic energy, and free energy at 200, 300 and 400 °C with each gas at 1 bar, in eV": {"rev-vdW-DF2": [-5.55, -4.43, -4.21, -3.99], "r²SCAN+rVV10": [-6.35, -5.22, -5.01, -4.79], "optB88-vdW": [-5.94, -4.82, -4.6, -4.38], "RPBE": [-4.22, -3.1, -2.88, -2.67]}, "agreement": "The functionals agree on the sign at 300 °C, where they differ by up to 2.13 eV, or 51% of its mean size."}, "H2": "none"}, "decomposition_in_the_gas": {"method": "Single points in Gaussian bases in our DFT code, on PBE0-D3(BJ) structures, for the single steps that a search with the learned potential OrbMol-v2 found likeliest. Saddles have transition-state theory's rates, and bonds that break without one a ceiling, from rejoining at every collision. The rates are for 10 Pa of the vapour in 100 Pa of N2, and are forward ones alone, so less is lost where the products rejoin. Surfaces, chains and routes of several steps aren't counted, and can be far faster. Against 5 measured rates of silanes' and aluminium alkyls' eliminations at high pressure, the rates were off by a mean factor of 18.1 in ωB97M-V, 19.8 in PBE0-D3(BJ) and 86.0 in r²SCAN-D4. As free-energy barriers, in ωB97M-V, 8 differences between them of over 0.2 eV (0.68 on average) were 29% off, and 100% had the right sign. So ωB97M-V missed our pass mark (tenfold, with differences under 50% off and 85% right in sign). No transition metal's rate was checked, nor the slowing at low pressure. These rates aren't in the simulation.", "Rh(C2H4)2(acac)": {"fastest_at_400_°C": "Rh(C2H4)2(acac) → Rh(C2H4)(acac) + C2H4", "log10 of a ceiling on the calculated channels' forward rate per second at 200, 300 and 400 °C": {"ωB97M-V": [1.4, 4.4, 6.1], "PBE0-D3(BJ)": [0.0, 3.3, 5.5], "r²SCAN-D4": [-1.6, 2.0, 4.5], "ωB97M(2)": [-1.4, 2.2, 4.6], "CCSD(T)": [-1.0, 2.5, 4.9]}}, "O3": {"fastest_at_400_°C": "O3 → O2 + O", "log10 of a ceiling on the calculated channels' forward rate per second at 200, 300 and 400 °C": {"ωB97M-V": [0.5, 1.8, 2.7], "PBE0-D3(BJ)": [0.5, 1.8, 2.7], "r²SCAN-D4": [-1.4, 0.2, 1.4], "ωB97M(2)": [0.3, 1.6, 2.5], "CCSD(T)": [-1.6, 0.1, 1.3]}}, "H2": {"fastest_at_400_°C": "H2 → 2 H", "log10 of a ceiling on the calculated channels' forward rate per second at 200, 300 and 400 °C": {"ωB97M-V": [-39.8, -31.6, -25.8], "PBE0-D3(BJ)": [-38.0, -30.1, -24.5], "r²SCAN-D4": [-39.4, -31.3, -25.6], "ωB97M(2)": [-39.8, -31.6, -25.8], "CCSD(T)": [-40.2, -31.9, -26.1]}}}}, "simulated_growth": {"about": "Simulated every 25 °C. Growth is the metal's atoms a nm² in the last cycle, and counts from 0.15. It's unlimited, as in chemical vapour deposition, if it's over 30 or if a dose of the precursor by itself still deposits over a quarter as much after 200 to 1,900 s of it, on the shared steps, which lack any traps or routes that this cycle's add. That deposit may then still be changing, by tenfold or more. What one reactant deposits otherwise is named at about that share, and etching is a net loss of the metal. Such rates assume an endless supply of gas. Self-limited growth needn't be saturated, since the cycle may clear the residues that stop a reactant by itself. A window is where growth is self-limited, the metal's share of the deposit is within 9 at.% of the film's, the precursor doesn't go on depositing with its residues, and no foreign solid is named. One is named only if it's favoured at the end of every dose (in unlimited growth, of the precursor's), among the elements and the incomplete set of compounds, nearly all binary, that were calculated. The face also has to hold over one atom a nm² of each of its foreign elements, even if only in whole ligands, so a solid may be favoured within a window too. Of several, the one that gains most for each of its atoms is named, though another may be more stable. Where the cycles swing, and no solid passes that test in all of them, one that passes it in over half of them is named. All four functionals put every checked deposition from a halide, a carbonyl or RuO4 too far uphill, by about half of its enthalpy's mean size, so a lack of growth, or etching, may be false even where they agree.", "doubt": "In the model all sites are alike, and each fragment and top has the best place that was found, so on this face every site can act as the step's edge, and the terraces have no paths of their own. The precursor's carbon has no sink in the model's main runs, so any that stays shuts the face, and limits the growth by assumption. A lack of deposition by the precursor alone, or a window's upper end, is therefore no sign that it's stable. In the other limit, if its carbon can also become graphite with no barrier, which may be too easy, the precursor alone first goes on depositing at 150 °C in rev-vdW-DF2. Only bare C atoms and chains become graphite, so any other fragments can jam the face, and delay that by over 100 K. RhO2 leaves as fast as its vapour pressure in the model allows at 375 to 650 °C in RPBE. That rate is an upper bound, and the pressure can be several powers of ten off, so any etching, onset or end of growth there is unsure. At 50 °C in optB88-vdW the cycles don't settle, but swing, and their mean is given. Such swings need the model's uniform layer, and may not be real. Up to 400 °C the film is etched as RhO2 in only some functionals (375 to 400 °C in RPBE), so that may be their error. At 375 °C that gas's vapour pressure is about 1e-17 Pa in rev-vdW-DF2, 1e-23 Pa in r²SCAN+rVV10, 1e-18 Pa in optB88-vdW and 1e-5 Pa in RPBE. Near or below the simulated amounts of C* and O*, DFT's layers rebuild the face or react, so their saturation is unsure, and a real face may go on reacting.", "rev-vdW-DF2": {"outcomes": {"50 °C": "no growth of Rh", "75 to 650 °C": "self-limited growth"}, "°C": [100, 150, 200, 250, 300, 350, 400], "Rh in a cycle": [1.9, 1.9, 2.0, 2.1, 2.1, 2.1, 2.2], "Rh from the precursor alone, with no sink for its carbon": [0, 0, 0, 0, 0, 0, 0], "Rh from the precursor alone, if its residues can form solids, and its carbon graphite, with no barrier": [0.02, 0.49, 5.5, 60, 500, 3200, 15000], "still_changing_in_the_last_cycle": "50 °C", "C left in broken ligands by its first dose": [13, 12, 10, 10, 10, 11, 11], "at_50_°C_where_the_cycles_give_no_growth": {"left_on_each_nm2": {"H*": 5.6, "CHC(C)O*": 4.7, "CHC(C)OH*": 0.51, "CC(O)CHC(C)O*": 0.31}, "most_limiting_step": "CHC(C)O* → CCO* + CH*, in the dose and purge of O3. Its barrier on the bare face is 0.91 eV. Made ten times faster both ways, it raises the growth a few cycles later from 0.025 to 0.12, the most of 31 tried that pile up no residue. Over the last 20 of 200 more cycles the mean growth is 0.12 with that haste, and 0.019 without."}}, "r²SCAN+rVV10": {"outcomes": {"50 °C": "no growth of Rh", "75 °C": "self-limited growth", "100 °C": "no growth of Rh", "125 to 650 °C": "self-limited growth"}, "°C": [100, 150, 200, 250, 300, 350, 400], "Rh in a cycle": [0.14, 1.4, 2.2, 2.1, 2.0, 2.0, 2.0], "Rh from the precursor alone, with no sink for its carbon": [0, 0, 0, 0, 0, 0, 0], "Rh from the precursor alone, if its residues can form solids, and its carbon graphite, with no barrier": [0.0057, 0.1, 1.7, 19, 160, 1000, 5000], "C left in broken ligands by its first dose": [14, 14, 11, 10, 11, 11, 11], "at_50_°C_where_the_cycles_give_no_growth": {"left_on_each_nm2": {"H*": 14, "CC(O)CHC(C)O*": 2.5, "OH*": 0.81, "CHCO*": 0.33}, "most_limiting_step": "acac* + H* → Hacac*, in the dose and purge of H2. Its barrier on the bare face is 1.08 eV. Made ten times faster both ways, it raises the growth a few cycles later from 0.14 to 0.23, the most of 16 tried that pile up no residue. Over the last 20 of 200 more cycles the mean growth is 0.22 with that haste, and 0.14 without."}}, "optB88-vdW": {"outcomes": {"50 to 650 °C": "self-limited growth"}, "°C": [100, 150, 200, 250, 300, 350, 400], "Rh in a cycle": [1.9, 2.0, 2.2, 2.1, 2.2, 2.3, 2.4], "Rh from the precursor alone, with no sink for its carbon": [0, 0, 0, 0, 0, 0, 0], "Rh from the precursor alone, if its residues can form solids, and its carbon graphite, with no barrier": [0.019, 1.2, 11, 140, 1200, 7000, 31000], "where_the_layer_swings_from_cycle_to_cycle_so_that_the_last_ones'_mean_is_given": "50 °C", "C left in broken ligands by its first dose": [13, 13, 11, 11, 11, 11, 11]}, "RPBE": {"outcomes": {"50 to 350 °C": "no growth of Rh", "375 to 650 °C": "etching"}, "°C": [100, 150, 200, 250, 300, 350, 400], "Rh in a cycle": [0.03, 0.036, 0.042, 0.047, 0.052, 0.04, -3.0], "Rh from the precursor alone, with no sink for its carbon": [0.0068, 0.0099, 0.013, 0.018, 0, 0, 0], "Rh from the precursor alone, if its residues can form solids, and its carbon graphite, with no barrier": [0.0068, 0.0099, 0.013, 0.018, 0.021, 0.025, 0.028], "C left in broken ligands by its first dose": [0.27, 0.32, 0.37, 0.35, 0.36, 0.35], "at_350_°C_where_the_cycles_give_no_growth": {"left_on_each_nm2": {}, "most_limiting_step": "Rh(C2H4)2(acac)* → Rh(C2H4)2* + acac*, in the dose and purge of Rh(C2H4)2(acac). Its barrier on the bare face is 0.17 eV. Made ten times faster both ways, it raises the growth a few cycles later from 0.04 to 0.081, the most of 35 tried that pile up no residue. Over the last 20 of 200 more cycles the mean growth is 0.081 with that haste, and 0.04 without."}}, "rev-vdW-DF2, if every adsorbate crowds every other": {"50 to 75 °C": "no growth of Rh, with solid RhO2 favoured", "100 °C": "self-limited growth", "125 to 150 °C": "no growth of Rh, with solid RhO2 favoured", "175 to 650 °C": "self-limited growth"}}, "one_simulated_cycle": {"about": "Cycle 3 of rev-vdW-DF2's simulation at 250 °C, on each nm². Only the largest amounts are given.", "doses": [{"dose": "Rh(C2H4)2(acac)", "gases_given_off_less_taken_up": {"H2(g)": 11, "CO(g)": 4.1, "Rh(C2H4)2(acac)(g)": -2.1, "C2H4(g)": 2.0}, "left_after_its_purge": {"C*": 6.0, "C2*": 2.1, "CHC*": 0.095}}, {"dose": "O3", "gases_given_off_less_taken_up": {"O2(g)": 76000, "O3(g)": -50000, "CO2(g)": 10, "H2O(g)": 0.049}, "left_after_its_purge": {"O*": 18, "RhO2*": 0.76}}, {"dose": "H2", "gases_given_off_less_taken_up": {"H2(g)": -20, "H2O(g)": 20}, "left_after_its_purge": {}}]}, "simulated_window_up_to_400_°C": {"rev-vdW-DF2": "75 to 400 °C", "r²SCAN+rVV10": "75 and 125 to 400 °C", "optB88-vdW": "50 to 400 °C", "RPBE": "none", "agreement": "The functionals disagree on whether there is one.", "rev-vdW-DF2, if every adsorbate crowds every other": "100 and 175 to 400 °C", "what the precursor's own deposition leaves of each window if its carbon can also become graphite with no barrier": {"rev-vdW-DF2": "75 to 125 °C", "r²SCAN+rVV10": "75 and 125 to 175 °C", "optB88-vdW": "50 to 125 °C"}, "caveat": "Within rev-vdW-DF2's window, a long dose of the precursor by itself favours solid C. It might go on decomposing on that solid, which the model can't show, so a real window may end far lower.", "solids_within_a_cycle": "At 250 °C rev-vdW-DF2 favours solid C after Rh(C2H4)2(acac), by 0.89 eV an atom; and RhO2 after O3, by 1.07 eV an atom. The model keeps such atoms on top, for another dose to remove, so a real film may be less pure, or that solid."}}